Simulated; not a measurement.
{"fragment": "AlH(CH3)2", "formula": "AlC2H7", "covered_by": "CH3*, 8 in the cell, or 7.9 a nm²", "face": "RhAl(110)", "about": "Part of a network of reactions for the thermal atomic layer deposition of RhAl on itself. The slab was cut from the crystal at rev-vdW-DF2's lattice (a = 2.990 Å), and is 6.4 Å thick, with its lowest 50% of atoms held and Al and Rh outermost. In rev-vdW-DF2 it had the lowest surface energy of 8 endings of 5 low-index faces that aren't polar, each in its smallest cell, at chemical potentials midway between those of the film's equilibria with its two neighbouring solids. In rev-vdW-DF2's tests of this slab with Cl, CO and an adatom, a finer k-mesh than the energies' moved an energy of adsorption by up to 0.04 eV (2.3%), a wider cell (where the site was the same) by 0.009 eV (0.5%), and more held layers by 0.06 eV (3.7%), where the percentages are of those energies' mean size.", "method": "Plane-wave PAW DFT in our DFT code. rev-vdW-DF2 made the structures and vibrations, from starts that learned potentials proposed, and r²SCAN+rVV10, optB88-vdW and RPBE are single points on those structures. optB88-vdW is close kin to rev-vdW-DF2, so their agreement shows little. RPBE has no dispersion, so it binds large fragments too weakly, to the slab and to each other. A star marks what is adsorbed. Energies are electronic, with no zero-point energy unless they say so. PET-MAD ran with D3 dispersion. The slab is Al32Rh32, with its lowest 32 atoms held, in a cell of 1.01 nm² by 25 Å, with a dipole correction. Its k-mesh is 2×2 shifted for structures and 3×3 for energies, which are extrapolated from a Gaussian smearing of 0.2 eV. Each energy had a search for lower electronic states. rev-vdW-DF2's also tested for a magnet, and the other methods have spin only where it found one. In a bond or a structure the slab's atoms are marked (s) and the layer's (l), and z is from the slab's highest atom under the layer alone. Atoms count as bonded within 1.22 times the sum of their covalent radii plus 0.1 Å, and hollows of different stacking aren't told apart. Wavenumbers are with the slab held still, so by the reduced mass the stretch of a bond to one of its atoms is too low, by up to about half where that atom is much the lighter. The layer is held still too, so the stretch of a heavy atom's bond to one of its light atoms can be several times too low. The layer's copies are spectators, and whatever the equation names is added to them. Every structure has that same count, which stay whole on the slab but are arranged anew, and its energy is taken against the layer alone, as its own search arranged it, which needn't be the lowest way. What is added can squeeze the spectators into the rest of a small cell, which can cost more than on a wide face at this coverage. Only a metal atom that is added, bare or in a complex, may bond to spectators, and not if one of its ligands is their like. Any other bond to one counts as another species, and so as another step. Whether such a layer would form, or last at a process's temperature, isn't tested here.", "the_layer_alone_in_rev-vdW-DF2": {"copies_by_their_bonds": {"C to 1 Rh": 8}}, "known_errors": ["Against 9 binding energies of H, O and small molecules on Ru, Rh and Ir, derived from measurements, the mean absolute error was 0.33 eV (29% of the mean size) in rev-vdW-DF2, 0.49 (43%) in r²SCAN+rVV10, 0.33 (29%) in optB88-vdW and 0.29 (25%) in RPBE. In rev-vdW-DF2, all of them were too strong. RPBE's error is mostly that of NH₃ and two alkanes, which it binds too weakly or not at all. In rev-vdW-DF2, 7 differences between them of over 0.2 eV (0.61 on average) were 25% off, and 100% had the right sign. So rev-vdW-DF2 missed our pass mark (0.2 eV and 25%, with differences under 50% off and 85% right in sign). Trends between faces are barely tested. No measured case had a halogen, a precursor or a large ligand, or was on Mo or a compound.", "In all 26 whole reactions that were checked against tabulated enthalpies (of metal halides, carbonyls and RuO₄), all four methods put the way from the gaseous precursor to the film too far uphill, by a mean 1.6 to 1.9 eV a molecule (47% to 57% of the mean size). Their spread doesn't show this error, and how it's shared among the steps is unknown.", "That check is of clean faces. Among spectators only two values were checked, water's binding among O on Ru and CO's barrier to burning among O on Rh (with 0.44 of a layer, against the measured 0.5), and the mean absolute error was 0.18 eV (20% of the mean size) in rev-vdW-DF2, 0.33 (37%) in r²SCAN+rVV10, 0.18 (21%) in optB88-vdW and 0.27 (30%) in RPBE. These are too few for a pass.", "A lower arrangement may exist. A fragment that is no step's reactant has seldom had such a start.", "Of 161 random states and tops on covered faces, a search twice as long from another seed found one lower by over 0.1 eV for 29 (18%), by 1.12 eV at most, and only a higher one for 25. It found one for 1 of the 2 that had none.", "In 14 random cases with no spin in the narrower cells, VASP's r²SCAN+rVV10 gave the saddles' heights over their two ends within 0.008 eV of this program's on average (1.0% of their mean size), and 0.04 eV at worst."], "search": "The learned potential PET-MAD relaxed 56 starts, and then 32 changes to the lowest. The starts brought the free molecule down onto the layer or into a hole in it, or took its poses from the clean face, so a lower form may lie behind a barrier. One more had DFT's state on the clean face, held while the spectators settled. Some were set aside, as it bonded to a spectator (18 starts); a spectator rose out of contact with the slab (1 start). Another learned potential relaxed the lowest again. DFT relaxed 6 of the proposed structures.", "reaction": "AlH(CH3)2(g) → AlH(CH3)2*", "its_energy_eV": {"covered": {"rev-vdW-DF2": -0.5, "r²SCAN+rVV10": -0.61, "optB88-vdW": -0.61, "RPBE": 0.09, "range": "0.70 eV, 155% of their mean size (0.11 eV without RPBE)", "signs": "differ, but only by RPBE's"}, "clean": {"rev-vdW-DF2": -2.43, "r²SCAN+rVV10": -2.72, "optB88-vdW": -2.36, "RPBE": -1.69}}, "rise_from_the_clean_face_eV": {"rev-vdW-DF2": 1.92, "r²SCAN+rVV10": 2.1, "optB88-vdW": 1.76, "RPBE": 1.78, "range": "0.34 eV, 18% of their mean size (0.34 eV without RPBE)", "signs": "agree"}, "in_rev-vdW-DF2": {"bonded": "it lies clear of the slab", "bonded_on_the_clean_face": "Al to 2 Al and 2 Rh; H to 1 Rh", "bonds_to_the_slab_Å": "none, and the nearest contact is 4.76 Å", "own_bonds_Å": {"Al1–C2": 1.97, "Al1–C6": 1.97, "Al1–H10": 1.61}, "bader_charge_e": -0.0, "bader_charges_e": {"Al1": 2.23, "C2": -0.71, "C6": -0.71}, "work_function_eV": {"the_layer_alone": 4.65, "with_it": 5.01}, "wavenumbers_cm-1": "18 35 43 86 114 136 141 155 175 470 505 556 559 643 692 715 743 1180 1183 1396 1401 1406 1408 1796 2916 2918 2978 2979 2995 3003", "to_the_nearest_spectators_Å": ["H3–H(l) 2.55", "H9–H(l) 2.61", "H9–H(l) 2.68"], "structure_Å": "Al1 0.00 0.00 4.82; C2 -1.32 -1.39 5.29; H3 -1.04 -2.39 4.92; H4 -1.41 -1.46 6.38; H5 -2.33 -1.16 4.90; C6 -0.48 1.89 5.08; H7 0.21 2.60 4.59; H8 -0.45 2.13 6.16; H9 -1.50 2.12 4.74; H10 1.55 -0.40 4.72; H(l) -1.97 -2.66 2.56; H(l) -1.26 3.08 2.33; H(l) -3.07 1.79 2.59"}, "notes": ["AlH(CH3)2* is bound differently on the clean face (Al to 2 Al and 2 Rh; H to 1 Rh), so the two faces' values are of unlike states."], "notes_on_the_results": {"doubts": ["AlH(CH3)2* on the clean face is 0.44 eV higher in rev-vdW-DF2 in the lowest pose found with no bond past the usual limit."]}, "run_times": ["a search for a fragment's layers with the learned potential PET-MAD (120 atoms): 3,419 s on 16 vCPUs (AMD EPYC).", "anneals by molecular dynamics, and relaxations with a learned potential, and not DFT (96 atoms): 130 s on one shared H100.", "relaxations with a learned potential, and not DFT, 2 runs (96 to 106 atoms): 2 to 4 s each on one shared H100.", "rev-vdW-DF2 relaxation of a slab in our DFT code, 10 runs (96 to 106 atoms): 85 to 360 s each on 16 vCPUs (AMD EPYC, Intel Xeon).", "rev-vdW-DF2 single point on a slab in our DFT code, with a search for lower electronic states, 8 runs (96 to 106 atoms): 20 to 755 s each on 16 vCPUs (AMD EPYC, Intel Xeon).", "a search for a fragment's poses with the learned potential PET-MAD (74 atoms): 1,242 s on 16 vCPUs (Intel Xeon).", "a search for a fragment's poses among spectators with the learned potential PET-MAD (106 atoms): 661 s on 16 vCPUs (Intel Xeon).", "a search for spectators' places around a held fragment with the learned potential PET-MAD (106 atoms): 241 s on 16 vCPUs (Intel Xeon).", "r²SCAN+rVV10 single point on a slab in our DFT code, with a search for lower electronic states, 4 runs (96 to 106 atoms): 130 to 171 s each on 16 vCPUs (AMD EPYC, Intel Xeon).", "optB88-vdW single point on a slab in our DFT code, with a search for lower electronic states, 4 runs (96 to 106 atoms): 31 to 78 s each on 16 vCPUs (AMD EPYC, Intel Xeon).", "RPBE single point on a slab in our DFT code, with a search for lower electronic states, 4 runs (96 to 106 atoms): 40 to 50 s each on 16 vCPUs (AMD EPYC, Intel Xeon).", "rev-vdW-DF2 force constants of an adsorbate by finite differences in our DFT code, 2 runs (106 atoms): 456 to 1,027 s each on 16 vCPUs (Intel Xeon).", "rev-vdW-DF2 relaxation with a molecule's height held in our DFT code, with the learned potential PET-MAD choosing the steps (106 atoms): 451 s on 16 vCPUs (Intel Xeon)."]}